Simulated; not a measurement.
{"formula": "ScTiFe4", "space_group": "F-43m", "property": "magnetocrystalline anisotropy and orbital moments", "method": {"name": "r²SCAN with spin–orbit coupling, by second variation with a local stand-in for r²SCAN's exchange–correlation kernel in the spins' response", "program": "dft", "known_error": "We haven't tested its orbital moments against measurements."}, "notes": ["Orbital moments are means over a site's atoms, within atomic spheres, in second variation, and positive where parallel to the atom's spin.", "The finest k-mesh has 432 points, with 58 empty bands and a smearing of 0.1 eV.", "The remaining notes are on the crystal's structure and ground state.", "r²SCAN can give a metal moments that are too large, or that the real one lacks, and can choose the wrong order."], "values": {"anisotropy_constant_MJ_per_m3": null, "spin_magnetisation_T": 0.95, "orbital_moments_μB": {"spins along a": {"Sc": -0.002, "Ti": -0.018, "Fe": 0.033}}}, "structure": {"cell": {"a": 6.947}, "sites": [["Sc", "4a", 0, 0, 0], ["Ti", "4c", 0.25, 0.25, 0.25], ["Fe", "16e", 0.6251, 0.6251, 0.6251]], "relaxed_in": "r²SCAN", "starting_structure": "a calculated one from the Alexandria database"}, "ground_state": {"method": "r²SCAN", "program": "dft", "energy_above_hull_meV_per_atom": 0, "magnetic_order": "ferrimagnetic"}, "notes_on_the_results": {"notes": ["In the calculated order, spins are parallel out to 2.46 Å, and opposed in all of the Fe–Ti pairs at 2.88 Å. The real crystal's pattern can be another.", "Spin–orbit coupling is added to the collinear state by second variation. In r²SCAN the spin moments within atomic spheres are Sc −0.58, Ti −1.41, Fe 2.55 μB.", "The crystal and its order are cubic, so to second order in the coupling no direction is favoured. The fourth-order constant that is left isn't calculated. In a metal it is usually some hundredths of a MJ/m³, but can be much more where an atom has a large orbital moment."]}, "run_times": {"this_property": ["r²SCAN single point with force-theorem magnetic anisotropy (6 atoms, 432 k-points, spin-polarised): 30 s on 4 vCPUs (AMD EPYC)."]}}